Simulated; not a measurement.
{"formula": "Sc11Pt4Au9", "space_group": "Cmmm", "property": "relaxed structure and formation energy", "method": {"name": "r²SCAN", "program": "our DFT code", "known_error": "On alloys and other crystals with few anions or none in our tests, it missed measured formation enthalpies by 0.05 eV per atom and volumes by 1.5% on average. Its competing phases and elements may have used any of our builds. Put on one zero, their energies agreed within 0.13 meV per atom in nine of ten, but about one magnetic run in fifty ended in another state."}, "notes": ["A learned potential took the relaxation's first steps, and DFT finished it. No distortion of lower symmetry was looked for, except any that an order of spins or orbitals brings, so the crystal may be unstable against one.", "The values with spin–orbit coupling rest on a further run, with no atom moved. All the others leave it out. In our tests on six compounds, our DFT code and VASP differed by 0.01 eV per atom on average in the coupling's effect on the formation energy.", "The hull is built from a list of measured and predicted phases of these elements, in the same method. Most of those were relaxed by a learned potential and then loosely by DFT, which in a few left the potential's cell as it was.", "In our tests the cohesive energies of 22 transition metals missed by 0.4 eV per atom on average, and a compound carries its elements' errors in proportion.", "The states at the Fermi level are averaged over about 0.1 eV.", "A label such as Sc1 counts that element's sites, in the structure's order.", "The formation energy is relative to hcp Sc (ferromagnetic in r²SCAN, unlike the real metal; the moments lower that metal by about 40 meV per Sc atom), fcc Pt and fcc Au.", "Our list of phases has no other structure of this formula, so none was compared."], "structure": {"cell": {"a": 13.512, "b": 20.245, "c": 3.31}, "sites": [["Sc", "2a", 0, 0, 0], ["Sc", "4g", 0.2753, 0, 0], ["Sc", "4i", 0, 0.1692, 0], ["Sc", "4i", 0, 0.3637, 0], ["Sc", "8p", 0.2413, 0.1716, 0], ["Pt", "8q", 0.1524, 0.4034, 0.5], ["Au", "2c", 0.5, 0, 0.5], ["Au", "8q", 0.11, 0.2595, 0.5], ["Au", "8q", 0.1267, 0.0787, 0.5]], "relaxed_in": "r²SCAN", "before_relaxation": {"source": "a calculated one from the Alexandria database", "space_group": "Cmmm", "cell": {"a": 13.567, "b": 20.352, "c": 3.35}, "sites": [["Sc", "2a", 0, 0, 0], ["Sc", "4g", 0.2761, 0, 0], ["Sc", "4i", 0, 0.1694, 0], ["Sc", "4i", 0, 0.3635, 0], ["Sc", "8p", 0.2415, 0.1718, 0], ["Pt", "8q", 0.1527, 0.4033, 0.5], ["Au", "2c", 0.5, 0, 0.5], ["Au", "8q", 0.1109, 0.2592, 0.5], ["Au", "8q", 0.1254, 0.0792, 0.5]]}}, "values": {"formation_energy_eV_per_atom": -0.983, "energy_above_hull_meV_per_atom": 33, "cohesive_energy_eV_per_atom": 5.06, "band_gap_eV": 0.0, "states_at_fermi_level_per_eV_per_atom": 0.62, "unenhanced_sommerfeld_coefficient_mJ_per_K2_per_mol_of_atoms": 1.47, "density_g_per_cm3": 11.18, "volume_Å3_per_atom": 18.86, "magnetic_order": "none", "formation_energy_with_spin_orbit_eV_per_atom": -0.998, "band_gap_with_spin_orbit_eV": 0.0, "states_at_fermi_level_with_spin_orbit_per_eV_per_atom": 0.61, "dimensions_of_bonding": 3, "is_polar": false, "nearest_neighbours_Å": {"Sc–Pt": 2.67, "Pt–Au": 2.84, "Sc–Au": 2.87}, "neighbours": {"Sc1": "8 Au at 2.87 Å and 4 Sc (2 at 3.31 and 2 at 3.43 Å)", "Sc2": "4 Pt at 2.74 Å, 6 Au (4 at 3.05 and 2 at 3.46 Å) and 4 Sc (2 at 3.31 and 2 at 3.50 Å)", "Sc3": "8 Au (4 at 2.88 and 4 at 3.00 Å) and 5 Sc (2 at 3.26, 2 at 3.31 and 1 at 3.43 Å)", "Sc4": "4 Pt at 2.76 Å, 6 Au (4 at 3.07 and 2 at 3.22 Å) and 4 Sc (2 at 3.31 and 2 at 3.57 Å)", "Sc5": "2 Pt at 2.67 Å (77° apart), 6 Au (2 at 2.94, 2 at 2.95 and 2 at 3.01 Å) and 6 Sc at 3.18 to 3.57 Å", "Pt": "6 Sc (2 at 2.67, 2 at 2.74 and 2 at 2.76 Å) and 3 Au (1 at 2.84, 1 at 2.97 and 1 at 3.01 Å)", "Au1": "4 Pt at 2.84 Å, 8 Sc (4 at 3.22 and 4 at 3.46 Å) and 2 Au at 3.31 Å", "Au2": "8 Sc at 2.88 to 3.07 Å, 1 Pt at 2.97 Å and 3 Au (1 at 2.97 and 2 at 3.31 Å)", "Au3": "8 Sc at 2.87 to 3.05 Å, 1 Pt at 3.01 Å and 4 Au (1 at 3.19, 2 at 3.31 and 1 at 3.42 Å)"}, "shortest_distances_of_other_pairs_Å": {"Pt–Pt": 3.31}, "lowest_mixture_of_other_formulas": [{"formula": "ScAu", "space_group": "Cmcm", "share_of_atoms": 0.417, "formation_energy_eV_per_atom": -0.86, "structure_is_by_analogy": true}, {"formula": "ScPt", "space_group": "Cmcm", "share_of_atoms": 0.333, "formation_energy_eV_per_atom": -1.32, "structure_is_from": "OQMD"}, {"formula": "ScAu2", "space_group": "I4/mmm", "share_of_atoms": 0.25, "formation_energy_eV_per_atom": -0.874, "structure_is_from": "the Materials Project"}], "energy_above_that_mixture_meV_per_atom": 33}, "notes_on_the_results": {"notes": ["The ScAu in the mixture lies 5 meV per atom below a measured form, which is in space group Pm-3m (COD 1510291).", "The ScPt in the mixture lies 15 meV per atom below a measured form, which is in space group Pm-3m (COD 1523662).", "No lower state came from starting with parallel or opposed spins."]}, "run_times": {"relaxation_and_ground_state": ["The learned potential PET-MAD, first guess at the structure, which DFT may not use (24 atoms): 11 s on 4 vCPUs (AMD EPYC).", "Our DFT code, r²SCAN single point (24 atoms, 24 k-points, spin-polarised): 46 s on 4 vCPUs (Intel Xeon).", "Our DFT code, r²SCAN single point, 13 runs: from 5 s (24 atoms, 99 k-points, light settings) to 1.8 min (48 atoms, 48 k-points, spin-polarised, light settings) on 16 vCPUs, summing to 9.4 min.", "Our DFT code, r²SCAN relaxation, 2 runs (24 atoms): 35 s (99 k-points, 4 steps) and 94 s (192 k-points, 5 steps) on 16 vCPUs (Intel Xeon).", "Our DFT code, r²SCAN single point with band energies (24 atoms, 108 k-points, bands at 111 k-points): 65 s on 16 vCPUs (Intel Xeon).", "Our DFT code, r²SCAN single point with density of states (24 atoms, 81 k-points, 648-point k-mesh for the density of states): 18 s on 16 vCPUs (AMD EPYC).", "Our DFT code, r²SCAN+SOC single point with density of states (24 atoms, 81 k-points, 648-point k-mesh for the density of states): 99 s on 16 vCPUs (AMD EPYC).", "Together these used 4.0 vCPU-hours."]}}